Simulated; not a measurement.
{"formula": "CuSbS2", "space_group": "P-1", "property": "Mössbauer parameters", "of": {"nucleus": "121Sb"}, "method": {"name": "r²SCAN+rVV10", "program": "dft", "known_error": "In our tests its isomer shifts missed 16 measured ones by 0.5 mm/s on average, and its quadrupole couplings missed 83 measured ones of various elements, three of them Sb's, by 10% in the median."}, "notes": ["The parameters are for atoms at rest. Velocities are for the γ ray of 37.13 keV. The coupling is eQVzz, for the ground level's tabulated quadrupole moment Q of −543 mb (Stone, IAEA, INDC(NDS)-0833, 2021).", "The isomer shift is against InSb, from the density at the nucleus by a straight line that is fitted to the measured shifts of 16 sites. In our tests that line put InSb itself at +0.47 mm/s, and not at zero. How well it ranks similar crystals hasn't been tested.", "Spin–orbit coupling is left out, which can move the gradients at and beside Sb. In our tests it moved some heavy elements' by next to nothing, and Bi's in Bi₂Se₃ by over half.", "The remaining notes are on the crystal's structure and ground state.", "r²SCAN+rVV10 puts Cu's and Ag's filled d levels too high, so such a compound's gap is typically 0.6 to 1.1 eV too narrow, and can close."], "values": {"sites": {"Sb": {"isomer_shift_mm_per_s": -5.01, "quadrupole_coupling_mm_per_s": 9.08, "Vzz_1e21_V_per_m2": -20.7, "asymmetry": 0.41, "Vzz_axis": "at 43° to its shortest bond (to S)"}}}, "structure": {"cell": {"a": 5.721, "b": 5.837, "c": 6.622, "alpha": 118.34, "beta": 102.49, "gamma": 98.08}, "sites": [["Cu", "2i", 0.0432, 0.029, 0.3368], ["Sb", "2i", 0.4094, 0.6387, 0.7818], ["S", "2i", 0.1841, 0.3661, 0.29], ["S", "2i", 0.3407, 0.1854, 0.734]], "relaxed_in": "r²SCAN+rVV10", "starting_structure": "a calculated one from the Alexandria database"}, "ground_state": {"method": "r²SCAN+rVV10", "program": "dft", "energy_above_hull_meV_per_atom": 137, "magnetic_order": "none"}, "notes_on_the_results": {"notes": ["By Löwdin's projections, Sb's valence shell holds 1.83 s and 2.45 p electrons, of which the p orbital along the axis of Vzz holds 0.93 electrons, and the two across it 0.76 each on average. These counts move charge from anions to cations, so they compare only between sites with like neighbours, and to about 0.03 electron. In our tests an imbalance of under 0.2 electron followed the gradient poorly. In a few test crystals an s electron was worth about −19 mm/s of shift, and a p electron +1.", "The remaining notes are on the crystal's structure and ground state.", "Another structure of this formula, a measured one (COD 9009503) in space group Pnma, lies 135 meV per atom below the crystal."]}, "run_times": {"this_property": ["r²SCAN+rVV10 single point with electric field gradients (8 atoms, 245 k-points): 20 s on 16 vCPUs (Intel Xeon).", "r²SCAN+rVV10 single point (8 atoms, 245 k-points): 21 s on 16 vCPUs (Intel Xeon).", "Together these used 11 vCPU-minutes."]}}